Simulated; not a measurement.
{"formula": "ScMg2Pt3", "space_group": "P4/mmm", "property": "orbital make-up of the electronic states", "method": {"name": "r²SCAN, with Löwdin's projections of the states", "program": "our DFT code", "known_error": "In our tests on 61 crystals, our DFT code and VASP agreed within 0.05 eV on a centre and 1 point on a share nine times in ten, but another choice of orbitals often changes a share by 10 to 60% of itself, and typically moves a centre by 0.1 eV, or by 0.3 for an early metal's d and 0.7 for a metal's p."}, "notes": ["Our DFT code projects the states on free atoms' orbitals, made orthogonal by Löwdin's method, and our own script averages over energy, so counts and shares are approximate.", "A shell's centre is the mean energy of the middle 80% of its filled states, over all its element's atoms, and its marks are the means around their 10% and 90% points. Its count includes its share of the bonds, so a formally empty shell has one too.", "Energies are from the Fermi level, and states are counted down to −12 eV, or −17 for Sc 3d. A shell may have gaps between its marks, so its centre is a mean and needn't be a level. Weight in a distant band can pull a mark far out, and the centre too.", "Densities of states are of both spins, and are converged to about 5%, except beside narrow peaks and in dips. Those at the Fermi level are averaged over about 0.1 eV, so beside a steep edge they take in its tail.", "The d shell of Sc is wide enough to take in part of the neighbours' states, so its weight in the filled states and at the Fermi level can be too high.", "These states are calculated without spin–orbit coupling, which would split Pt 5d."], "caution": "Some of these results are doubtful; see the notes after them.", "values": {"filled_shells": {"Sc 3d": {"electrons_per_atom": 1.9, "centre_eV": -3.18, "lower_mark_eV": -5.3, "upper_mark_eV": -0.6}, "Pt 5d": {"electrons_per_atom": 9.3, "centre_eV": -3.56, "lower_mark_eV": -5.0, "upper_mark_eV": -2.1}}, "states_at_the_fermi_level_per_eV_per_atom": 0.29, "mean_states_per_eV_per_atom_in_ranges_from_the_fermi_level": {"−1.5 to 0 eV": 0.31, "−0.3 to 0 eV": 0.29, "0 to 0.3 eV": 0.28, "0 to 1.5 eV": 0.4}, "shares_at_the_fermi_level_percent": {"Pt 5d": 23, "Sc 3d": 22, "the rest": 55}, "states_at_the_fermi_level_per_eV_per_atom_of_its_element": {"Sc 3d": 0.37, "Pt 5d": 0.13}}, "structure": {"cell": {"a": 3.303, "c": 8.947}, "sites": [["Sc", "1a", 0, 0, 0], ["Mg", "2g", 0, 0, 0.34], ["Pt", "1d", 0.5, 0.5, 0.5], ["Pt", "2h", 0.5, 0.5, 0.1702]], "relaxed_in": "r²SCAN", "starting_structure": "a calculated one from the Alexandria database"}, "ground_state": {"method": "r²SCAN", "program": "our DFT code", "energy_above_hull_meV_per_atom": 7, "magnetic_order": "none"}, "notes_on_the_results": {"notes": ["Within 1.5 eV of the Fermi level the density of states, per eV and atom and averaged over about 0.1 eV, is highest (0.53) at the upper end of that range. Within 1.5 eV of the Fermi level it is lowest (0.27) at −0.95 eV.", "The rest of the states lies in shells that aren't named, such as most elements' outer s, or in no orbital, as between the atoms. At the Fermi level it is so large that the named shells are a poor description. Most metals' empty p shells aren't projected on, so their neighbours' counts and shares take in part of that weight."]}, "run_times": {"this_property": ["Our DFT code, r²SCAN single point with density of states (6 atoms, 484 k-points, 3,200-point k-mesh for the density of states): 34 s on 4 vCPUs (AMD EPYC)."]}}